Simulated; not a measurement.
{"material": "amorphous Hf₆₅Si₂₂Y₁₃ oxide", "nominal_atomic_percent": {"Hf": 22.15, "O": 65.93, "Si": 7.5, "Y": 4.43}, "how_its_cells_were_made": "The learned potential PET-MAD-S 1.6 cooled 6 melts of about 99 atoms (starting temperature 3900 to 4500 K) at 85 to 99 K/ps, with its pressure corrected to DFT's, to 45% of their starting temperature, and then to 300 K in a few ps. VASP, in r²SCAN+rVV10 without spin, then relaxed each glass's atoms and volume at 0 K. Springs kept the hot anions from pairing. So fast a quench leaves more disorder than a real glass has, and the composition may really crystallise or unmix.", "cell": "Number 4 of 6. One cell's values scatter about the glass's.", "atoms_in_the_cell": {"Hf": 22, "O": 67, "Si": 7, "Y": 6}, "structure": {"method": "A learned potential's quench, last relaxed in r²SCAN+rVV10 by our DFT code.", "cubic_cell_side_angstrom": 10.905, "positions_angstrom": {"Hf": [[4.29, 4.61, 7.91], [3.75, 0.91, 5.86], [3.12, 10.11, 0.77], [6.61, 7.17, 4.54], [5.98, 10.07, 10.24], [1.24, 9.87, 5.77], [4.05, 2.46, 0.59], [3.11, 0.91, 8.74], [7.63, 7.62, 7.52], [5.86, 0.98, 2.87], [1.73, 4.91, 2.49], [0.74, 8.71, 2.75], [10.89, 0.05, 0.04], [3.97, 8.2, 8.37], [6.56, 10.47, 7.02], [0.44, 7.68, 8.31], [7.26, 2.65, 6.04], [9.57, 6.26, 1.96], [9.36, 0.65, 4.39], [8.36, 1.62, 9.45], [4.48, 4.07, 4.81], [9.61, 2.96, 1.4]], "O": [[0.51, 6.57, 2.78], [3.22, 4.66, 6.18], [4.39, 6.65, 7.22], [4.94, 10.61, 4.28], [3.47, 9.11, 2.54], [8.67, 6.22, 0.13], [2.27, 3.11, 1.61], [7.71, 0.25, 3.28], [5.14, 3.82, 9.79], [8.81, 0.3, 0.13], [6.03, 8.77, 8.44], [4.43, 0.6, 10.36], [5.73, 4.0, 6.49], [7.18, 8.43, 0.03], [6.12, 10.56, 1.27], [2.26, 7.67, 9.39], [3.55, 2.34, 4.4], [8.09, 7.04, 3.11], [3.1, 5.33, 3.77], [4.5, 7.97, 4.8], [4.26, 9.0, 10.38], [2.27, 8.53, 7.07], [8.61, 4.42, 2.4], [9.97, 0.75, 8.59], [5.96, 2.38, 1.44], [0.94, 6.18, 7.0], [3.76, 2.31, 7.46], [3.7, 0.9, 1.92], [4.42, 10.4, 7.55], [7.05, 6.38, 9.08], [8.03, 3.03, 7.93], [6.94, 8.83, 5.89], [4.4, 4.47, 1.17], [2.44, 10.84, 4.55], [0.3, 1.43, 5.07], [10.5, 9.34, 9.57], [1.86, 10.76, 10.12], [6.75, 0.57, 8.95], [10.75, 4.26, 8.65], [10.64, 9.38, 7.08], [10.51, 9.94, 4.18], [2.29, 4.55, 8.49], [7.49, 6.29, 6.11], [0.62, 3.64, 3.74], [5.73, 5.47, 3.96], [6.3, 2.78, 4.04], [9.17, 2.94, 5.06], [9.91, 8.42, 1.76], [1.5, 8.25, 4.56], [1.12, 10.61, 1.75], [0.63, 3.67, 6.34], [10.8, 4.55, 1.2], [10.08, 1.51, 2.65], [2.23, 5.75, 0.61], [2.73, 2.45, 9.99], [6.08, 8.62, 3.06], [1.72, 8.35, 0.89], [5.8, 1.26, 6.2], [2.07, 0.37, 7.06], [9.44, 6.97, 8.07], [0.25, 6.64, 10.13], [0.01, 2.05, 0.02], [8.43, 3.25, 10.64], [8.18, 0.7, 6.09], [6.18, 5.96, 0.55], [4.31, 6.15, 9.6], [8.3, 9.61, 8.02]], "Si": [[7.25, 6.87, 10.62], [9.8, 10.08, 8.28], [10.81, 3.03, 5.08], [4.63, 9.11, 3.65], [1.66, 7.08, 10.79], [4.91, 5.18, 10.7], [0.98, 4.65, 7.54]], "Y": [[1.72, 1.49, 3.13], [2.78, 6.78, 5.58], [7.88, 9.32, 2.01], [1.23, 3.91, 10.39], [6.49, 4.34, 2.29], [8.76, 4.88, 9.01]]}}, "density": {"method": "The volume that VASP's r²SCAN+rVV10 gave after the learned potential's quench.", "known_error": "It was 4% from the measured density (root mean square) in 45 oxide glasses and dense films.", "g_per_cm3": 7.34}, "thermal_conductivity": {"method": "Calculated by the harmonic theory of Allen and Feldman, in r²SCAN+rVV10 without spin, by our plane-wave PAW DFT code. That relaxed the cell's atoms again at its volume, to 0.003 eV/Å, and found its force constants by perturbation theory, at 500 eV and Γ. They were interpolated to 4×4×4 wavevectors, with the long-ranged forces of the Born charges. A mode's diffusivity sums its couplings to the others by the heat flux, and we gave that sum's delta function a Gaussian's standard deviation of 1.2 meV, which is four spacings of the lower half of the modes. The modes have Bose–Einstein statistics, and the structure is frozen at every temperature. Anharmonicity, the long free paths of sound waves, any electrons' heat and a film's interfaces are left out.", "known_error": "It usually reads low, and it failed its check on films. For about 55 bulk oxide glasses at room temperature, it gave a median 0.8 of the measured value, and 0.65 to 1.1 for eight in ten. About a quarter of those were measured as diffusivities, which we multiplied by our own heat capacities. For 19 oxide and nitride films the median was 0.8 too, but that range was 0.5 to 1.6, and it predicted the changes between one laboratory's films no better than assuming none. In–Zn and In–Ga–Zn oxides read 0.45 to 0.75, and no oxide of Hf or Zr could be checked. Other temperatures are nearly unchecked, and the cold values can be much lower still, as Si₃N₄'s was at 100 K.", "at_300_k_w_per_m_k": 0.754, "along_x_y_and_z_at_300_k_w_per_m_k": [0.755, 0.751, 0.757], "by_temperature_w_per_m_k": {"100 K": 0.378, "150 K": 0.519, "200 K": 0.625, "250 K": 0.7, "300 K": 0.754, "400 K": 0.822, "500 K": 0.86, "600 K": 0.883}}, "dielectric_response": {"method": "Perturbation theory in r²SCAN+rVV10 by our DFT code, on a shifted 2×2×2 mesh, with the ions' part from the harmonic modes at Γ. One soft mode can dominate that part in a cell.", "known_error": "These weren't themselves checked against measurements. In 356 oxide cells both constants were a median 2% above those of a method in VASP, whose static constant erred by about 25% against measured oxides. That one was 1.6 to 1.8 times too high for five of nine films with much La or Zr, and only 0.4 to 0.6 of the four highest measured constants, those of Nb₂O₅, SrTa₂O₆, LaLuO₃ and a bismuth borate.", "electronic_dielectric_constant": 3.85, "static_dielectric_constant": 17.0, "mean_born_charges_e": {"Hf": 4.86, "O": -2.3, "Si": 3.41, "Y": 3.86}}, "run_times": ["r²SCAN+rVV10 relaxation, perturbation theory with a field and Allen–Feldman sums in our DFT code (102 atoms): 841 s on 16 vCPUs (AMD EPYC)."]}